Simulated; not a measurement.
{"series": "Exchange of hydroxide, oxide or water for C₂H₄O₂, to give M(IV) with 2 × acetate, at a net charge of +2", "what_changes": "the element M", "about": "These values are gathered from the members' own records, and the series may have further members that aren't given here. A pair of members is compared in the methods that have both. The methods disagree on it if two put it in opposite orders, each by more than any stated margin, and it's otherwise too close to tell if one is within that margin. Signs are counted likewise. A percentage is null where the mean size is within the margin. Agreement between methods doesn't show that they're right.", "quantities": [{"quantity": "log₁₀ K of exchange, with 12 outer waters", "methods_and_checks": ["Single points in def2-TZVPD and SMD water, with any CCSD(T) in a local approximation (DLPNO) and near its basis limit, on B3LYP-D4's structures and vibrations of the lowest forms that a learned potential proposed, at 25 °C. Any CCSD(T) has ωB97M-V's outer waters. All methods share their arrangements, which scatter by about 6 kJ/mol a solute, so small differences between members may be chance. We found too few measured constants of this sort to check it. As a rough guide, this is the check of our binding constants. Against 553 binding constants that were measured, or follow from measured constants, ωB97M-V's values with 12 outer waters were 2.5 powers of ten off on average (50% of their mean size), with a mean error of +1.8.", {"for": ["Ti"], "about": "The local approximation can err more for a metal's oxo ions than for other species. On seven such reactions it was within 0.04 eV of canonical CCSD(T) for four, and off by 1.0, 2.2 and 2.3 powers of ten for the rest, the last being for HMnO₄'s pKa with no outer waters, which it puts at −2.0 against the canonical −4.3 (about 50% off)."}], "members": [{"member": "Ti", "note": "[TiO(C₂H₄O₂)(H₂O)₄]²⁺ + C₂H₄O₂ ⇌ [TiO(C₂H₄O₂)₂(H₂O)₃]²⁺ + H₂O.", "ωB97M-V": -1.9, "PBE0-D3(BJ)": -2.7, "r²SCAN-D4": -1.7}, {"member": "Zr", "note": "[Zr(C₂H₃O₂)(OH)(H₂O)₅]²⁺ + C₂H₄O₂ ⇌ [Zr(C₂H₃O₂)₂(H₂O)₄]²⁺ + 2 H₂O.", "ωB97M-V": 1.6, "PBE0-D3(BJ)": 2.7, "r²SCAN-D4": 2.0, "CCSD(T)": 2.4}, {"member": "Hf", "note": "[Hf(C₂H₃O₂)(OH)(H₂O)₄]²⁺ + C₂H₄O₂ ⇌ [Hf(C₂H₃O₂)₂(H₂O)₄]²⁺ + H₂O.", "ωB97M-V": 4.4, "PBE0-D3(BJ)": 3.8, "r²SCAN-D4": 3.8, "CCSD(T)": 3.4}]}, {"quantity": "log₁₀ K of exchange, with no outer waters", "methods_and_checks": ["Single points in def2-TZVPD and SMD water, with any CCSD(T) in a local approximation (DLPNO) and near its basis limit, on B3LYP-D4's structures and vibrations of the lowest forms that a learned potential proposed, at 25 °C. Each species' form was chosen by ωB97M-V, allowing for outer waters, and so needn't be its lowest without them, or in another method. We found too few measured constants of this sort to check it. As a rough guide, this is the check of our binding constants. Against 553 binding constants that were measured, or follow from measured constants, ωB97M-V's values with no outer waters were 9.3 powers of ten off on average (185% of their mean size), with a mean error of +9.3.", {"for": ["Ti"], "about": "The local approximation can err more for a metal's oxo ions than for other species. On seven such reactions it was within 0.04 eV of canonical CCSD(T) for four, and off by 1.0, 2.2 and 2.3 powers of ten for the rest, the last being for HMnO₄'s pKa with no outer waters, which it puts at −2.0 against the canonical −4.3 (about 50% off)."}], "members": [{"member": "Ti", "note": "[TiO(C₂H₄O₂)(H₂O)₄]²⁺ + C₂H₄O₂ ⇌ [TiO(C₂H₄O₂)₂(H₂O)₃]²⁺ + H₂O.", "ωB97M-V": -3.2, "PBE0-D3(BJ)": -2.3, "r²SCAN-D4": -2.2}, {"member": "Zr", "note": "[Zr(C₂H₃O₂)(OH)(H₂O)₅]²⁺ + C₂H₄O₂ ⇌ [Zr(C₂H₃O₂)₂(H₂O)₄]²⁺ + 2 H₂O.", "ωB97M-V": 2.0, "PBE0-D3(BJ)": 2.3, "r²SCAN-D4": 1.9, "LC-ωPBE-D3(BJ)": 2.8, "CCSD(T)": 2.8}, {"member": "Hf", "note": "[Hf(C₂H₃O₂)(OH)(H₂O)₄]²⁺ + C₂H₄O₂ ⇌ [Hf(C₂H₃O₂)₂(H₂O)₄]²⁺ + H₂O.", "ωB97M-V": 1.9, "PBE0-D3(BJ)": 1.0, "r²SCAN-D4": 1.9, "LC-ωPBE-D3(BJ)": 1.5, "CCSD(T)": 1.0}]}, {"quantity": "the product's shortest bond from the centre to that ligand, in Å", "methods_and_checks": ["B3LYP-D4 in C-PCM water, with no outer waters. Each species' form was chosen by ωB97M-V, allowing for outer waters, and so needn't be its lowest without them, or in another method."], "members": [{"member": "Ti", "note": "In [TiO(C₂H₄O₂)₂(H₂O)₃]²⁺.", "B3LYP-D4": 2.037}, {"member": "Zr", "note": "In [Zr(C₂H₃O₂)₂(H₂O)₄]²⁺.", "B3LYP-D4": 2.212}, {"member": "Hf", "note": "In [Hf(C₂H₃O₂)₂(H₂O)₄]²⁺.", "B3LYP-D4": 2.209}]}]}